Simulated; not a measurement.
{"formula": "Cs3RbOs2O8", "space_group": "P-3m1", "property": "Bader charges", "method": {"name": "r²SCAN, with Bader's analysis of the density", "program": "our DFT code", "known_error": "In our tests on over 100 crystals, our DFT code's and VASP's mean charges of an element differed by 0.01 e in the median, and by about 0.3 e at most, in perchlorates, where our DFT code's match a calculation with all the electrons."}, "notes": ["A Bader charge is not an oxidation state: in a salt it's usually smaller, and in an alloy it also counts how the atoms share the space.", "Our own script averages the atoms' charges, and gives any maximum of the density on a bond between two like atoms of a non-metal or metalloid to those atoms.", "The values leave out spin–orbit coupling.", "The remaining notes are on the crystal's structure and ground state.", "With spin–orbit coupling a gap in r²SCAN is usually too narrow, so it needn't be nearer the real one than the gap without.", "The magnetic orders were compared without spin–orbit coupling, which is strong on Os, and can change which is lowest.", "r²SCAN can choose the wrong magnetic order, or give one to a crystal that really has none."], "caution": "The crystal's structure or ground state is in some doubt; see the notes after the results.", "values": {"mean_charges_e": {"Cs": 0.89, "Rb": 0.88, "Os": 2.3, "O": -1.02}, "mean_basin_volumes_Å3": {"Cs": 36.3, "Rb": 24.2, "Os": 14.6, "O": 18.9}}, "structure": {"cell": {"a": 6.521, "c": 8.503}, "sites": [["Cs", "1a", 0, 0, 0], ["Cs", "2d", "1/3", "2/3", 0.3429], ["Rb", "1b", 0, 0, 0.5], ["Os", "2d", "1/3", "2/3", 0.7967], ["O", "2d", "1/3", "2/3", 1.0046], ["O", "6i", 0.187, 0.813, 0.7123]], "relaxed_in": "r²SCAN", "starting_structure": "a calculated one from the Alexandria database"}, "ground_state": {"method": "r²SCAN", "program": "our DFT code", "energy_above_hull_meV_per_atom": 27, "magnetic_order": "antiferromagnetic"}, "notes_on_the_results": {"notes": ["The remaining notes are on the crystal's structure and ground state.", "Without a U, the gap in r²SCAN of a compound with moments on an open d shell can be several times too narrow."]}, "run_times": {"this_property": ["Our DFT code, r²SCAN single point with Bader charges (28 atoms, 72 k-points, spin-polarised): 46 s on 16 vCPUs (Intel Xeon)."]}}